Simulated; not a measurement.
{"film": "amorphous InGaZnO₄", "defect": "an oxygen vacancy", "method": "Plane-wave PAW DFT in VASP 6.6.1, with the potentials In_d, Ga_d_GW, Zn, O and H, at 450 eV, in a periodic amorphous cell of about 72 metal atoms, made self-consistent at the one k-point (¼, ¼, ¼). Each run begins with a rough one in PBEsol, which in a charged cell gives a BRMIX warning, as it starts from neutral atoms. Every run is a single point at a structure that r²SCAN relaxed in our DFT code, in a cell that a learned potential had quenched. A defect's structure is a minimum from a search about one site. It needn't be the lowest there, nor its charge the stable one. The cell has one defect for about 100 O, and a uniform background cancels any charge. Its O are matched to the perfect film's by the least movement, which also names any vacant site, and a distance from the defect is from the nearest of that site and its H. The O K edge is the absorption of X-rays by one O's 1s electron, in the dipole approximation, as the mean of three polarisations. The cell is made self-consistent, without spin, with a whole 1s electron or half of one taken from that O and from the cell, in the meta-GGA r²SCAN or LAK. With that density held, the empty levels are found at four special k-points. A line's energy is its level, plus the cost in total energy of the whole hole in the same functional, plus one constant for each method, which puts crystalline ZnO's highest peak at 537.6 eV, the median of seven published spectra, which span 1.1 eV. Lines are Gaussians, 1 eV wide at half height, and there are no vibrations or excitations of a second electron. Everything is for 528 to 548 eV. The edge is where the cross-section first reaches 0.25 Mb, the mean energy is weighted by it, and a peak is a maximum that stands out by 3% of the highest. An initial-state shift is the depth of r²SCAN's 1s level with no hole, less the mean in the perfect cell. For that, the levels of the half of the atoms that lie furthest from the defect are aligned with the perfect cell's. The O is the hydroxyl's, or at a vacancy the one within 4 Å whose level the vacancy changes most, up or down. It's compared with the O at the same site of the perfect film. A film's spectrum would be the mean over all its O. The initial-state shifts aren't corrected for the charged defect's periodic images or background. In, Ga and Zn count as bonded to O within 2.65, 2.35 and 2.5 Å, and to H within 2.45, 2.2 and 2.25, and H to O within 1.3.", "film's_making": "The film is modelled by 8 cubic, periodic and stoichiometric cells of 168 atoms, with no surface and no hydrogen of their own. A learned potential cooled each from a melt, at 10 K/ps from 1,900 to 700 K, at no pressure. r²SCAN relaxed the cells to zero pressure, though a cube keeps a shear stress of about 1 GPa, and aged them: it put a vacancy (neutral, and +2) or a proton at each O, or a hydride beside each metal atom, relaxed, undid that and relaxed again, and kept any form that was over 0.04 eV lower with no O–O or metal–metal bond. A wider search can still find lower ones. A sputtered or ALD film isn't made so, and its structure may differ.", "known_errors": "At three sites in r²SCAN with a whole hole, a 3×3×3 mesh in place of the four k-points changed the cross-section by 1% on average, and moved the edge and peaks by at most 0.1 eV, though a faint peak can come or go. No larger cell was tried, and no second code has repeated a spectrum.", "lab_check": "Six measured peaks of crystalline β-Ga₂O₃, In₂O₃ and Mg(OH)₂ were compared with our nearest ones. On the scale that we had fixed beforehand, from the highest peaks of ZnO and MgO, r²SCAN's with a whole hole were 1.0 eV off on average, or 30% of the peaks' spacing, which misses our bar of 15%. That matched different peaks of MgO, so after seeing the spectra we set the scale here on ZnO alone. On it the miss is 0.5 eV (15%) with a whole hole in either functional, which is no fresh test. Half a hole does as well on the oxides, but gives no separate first peak in the hydroxide. The heights weren't checked, and we found no measured spectrum of a film like these or of a defect.", "series": "O K edges: oxygen vacancies in amorphous InGaZnO₄", "cell": {"name": "cell 3, site 99, from a still later search", "atoms_with_no_defect": "In24 Ga24 Zn24 O96", "side_Å": 12.92, "film's_density_g/cm³": 5.84}, "charge": "+2", "metals_about_the_vacant_site_in_the_perfect_film": "InZn2", "atoms_within_4_Å_of_the_defect_or_described_below,_by_their_numbers_in_this_cell,_xyz_in_Å": "the vacant site: 0.00 0.00 0.00; O 138: -0.64 1.24 -1.34; Zn 53: -0.75 -0.71 -1.76; O 140: 0.93 -1.47 -1.20; In 2: 1.24 1.82 0.10; Zn 65: 0.24 -0.10 2.34; O 85: 0.87 -1.84 1.72; Ga 34: -1.91 1.92 -0.18; Ga 36: 0.52 -2.67 0.12; O 159: 1.89 0.87 1.83; O 76: -0.54 2.57 0.94; O 97: -1.67 0.50 2.59; O 82: -2.64 -1.29 -1.26; O 74: 2.74 1.22 -1.18; Zn 57: 2.36 -0.69 -2.33; O 105: -3.39 0.96 0.24; O 111: -1.21 -3.40 0.08; O 153: 1.22 0.62 -3.44; Zn 54: -0.25 2.04 -3.14; Ga 29: -3.37 0.12 1.87; Ga 38: -2.85 -2.66 -0.07; Zn 69: -1.15 2.40 2.85; In 10: 2.79 -1.54 2.36; O 106: -3.26 -1.73 1.49; O 75: -1.34 -1.47 -3.46", "O": "atom 138", "is": "the most changed O within 4 Å", "neighbours_(and_how_many_O_each_metal_has)": "Ga at 1.85 Å (4 O), Zn at 1.99 Å (4 O), Zn at 2.00 Å (4 O), In at 2.44 Å (5 O)", "from_the_defect_Å": 1.94, "in_the_perfect_film": "Ga at 1.85 Å (4 O), Zn at 1.96 Å (4 O), Zn at 2.03 Å (4 O), In at 2.35 Å (6 O)", "moved_from_there_Å": 1.16, "initial-state_shift_in_r²SCAN_eV": 0.7, "of_which_the_change_from_the_perfect_film_eV": 0.49, "absorption_in_the_perfect_film": {"cross-section_in_Mb_at_every_0.5_eV_from_528_eV": {"r²SCAN, whole hole": "0.00 0.00 0.00 0.00 0.00 0.00 0.02 0.06 0.15 0.29 0.46 0.67 0.89 1.04 0.96 0.86 0.91 1.06 1.15 1.08 0.89 0.80 0.75 0.71 0.64 0.51 0.39 0.36 0.35 0.32 0.30 0.29 0.26 0.27 0.30 0.31 0.32 0.33 0.30 0.26 0.25", "r²SCAN, half a hole": "0.00 0.00 0.00 0.00 0.00 0.01 0.05 0.11 0.19 0.29 0.39 0.54 0.80 0.95 0.87 0.84 0.91 1.06 1.27 1.32 1.22 1.12 1.09 1.04 0.88 0.66 0.56 0.52 0.46 0.42 0.39 0.35 0.33 0.34 0.36 0.37 0.39 0.36 0.30 0.27 0.29", "LAK, whole hole": "0.00 0.00 0.00 0.00 0.00 0.01 0.03 0.08 0.17 0.30 0.47 0.67 0.88 1.01 0.92 0.83 0.90 1.04 1.12 1.01 0.84 0.77 0.72 0.68 0.62 0.49 0.38 0.35 0.34 0.31 0.29 0.28 0.25 0.26 0.29 0.30 0.31 0.33 0.30 0.25 0.24"}, "peaks_in_eV_(and_Mb)": {"r²SCAN, whole hole": "534.5 (1.05), 537.1 (1.16), 546.4 (0.33)", "r²SCAN, half a hole": "534.5 (0.95), 537.3 (1.33), 546.0 (0.39)", "LAK, whole hole": "534.5 (1.01), 537.0 (1.12), 546.5 (0.33)"}, "edge_eV": {"r²SCAN, whole hole": 532.38, "r²SCAN, half a hole": 532.29, "LAK, whole hole": 532.32}, "mean_energy_eV": {"r²SCAN, whole hole": 538.39, "r²SCAN, half a hole": 538.73, "LAK, whole hole": 538.35}}, "absorption_with_the_defect": {"cross-section_in_Mb_at_every_0.5_eV_from_528_eV": {"r²SCAN, whole hole": "0.00 0.00 0.00 0.00 0.00 0.00 0.01 0.05 0.16 0.41 0.75 0.96 1.04 1.08 1.10 1.04 0.93 0.89 0.74 0.60 0.51 0.46 0.46 0.50 0.56 0.58 0.59 0.55 0.46 0.40 0.36 0.35 0.33 0.33 0.33 0.31 0.30 0.31 0.33 0.38 0.42", "r²SCAN, half a hole": "0.00 0.00 0.00 0.00 0.00 0.01 0.04 0.10 0.23 0.41 0.61 0.80 1.00 1.12 1.13 1.09 1.13 1.15 1.03 0.84 0.67 0.59 0.57 0.63 0.69 0.75 0.76 0.66 0.56 0.49 0.46 0.42 0.41 0.40 0.38 0.36 0.35 0.35 0.38 0.44 0.45", "LAK, whole hole": "0.00 0.00 0.00 0.00 0.00 0.00 0.02 0.06 0.19 0.47 0.82 0.98 1.01 1.04 1.07 1.01 0.89 0.82 0.69 0.57 0.48 0.43 0.43 0.48 0.54 0.57 0.57 0.53 0.44 0.39 0.36 0.34 0.32 0.32 0.33 0.31 0.29 0.30 0.33 0.37 0.41"}, "peaks_in_eV_(and_Mb)": {"r²SCAN, whole hole": "535.0 (1.10), 541.0 (0.59)", "r²SCAN, half a hole": "534.7 (1.13), 536.3 (1.16), 540.8 (0.77)", "LAK, whole hole": "535.0 (1.07), 540.9 (0.57)"}, "edge_eV": {"r²SCAN, whole hole": 532.22, "r²SCAN, half a hole": 532.07, "LAK, whole hole": 532.15}, "mean_energy_eV": {"r²SCAN, whole hole": 538.43, "r²SCAN, half a hole": 538.68, "LAK, whole hole": 538.37}}, "change_from_the_perfect_film_eV": {"edge": {"r²SCAN, whole hole": -0.15, "r²SCAN, half a hole": -0.22, "LAK, whole hole": -0.17}, "mean energy": {"r²SCAN, whole hole": 0.04, "r²SCAN, half a hole": -0.05, "LAK, whole hole": 0.02}}, "run_times": ["r²SCAN ground state, with core levels and field gradients, in VASP, 2 runs (167 to 168 atoms): 440 to 943 s each on 16 vCPUs (AMD EPYC).", "r²SCAN single point with a core hole, and its absorption at that density, in VASP, 2 runs (167 to 168 atoms): 2,349 to 2,809 s each on 16 vCPUs (AMD EPYC).", "r²SCAN single point with half a core hole, and its absorption at that density, in VASP, 2 runs (167 to 168 atoms): 1,881 to 2,829 s each on 16 vCPUs (Intel Xeon).", "LAK single point with a core hole, and its absorption at that density, in VASP, 2 runs (167 to 168 atoms): 2,555 to 2,595 s each on 16 vCPUs (AMD EPYC).", "LAK ground state, with core levels and field gradients, in VASP, 2 runs (167 to 168 atoms): 636 to 740 s each on 16 vCPUs (Intel Xeon)."]}